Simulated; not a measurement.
{"formula": "RaZn2O3", "space_group": "I4/mmm", "property": "orbital make-up of the electronic states", "method": {"name": "r²SCAN, with Löwdin's projections of the states", "program": "our DFT code", "known_error": "In our tests on 61 crystals, our DFT code and VASP agreed within 0.05 eV on a centre and 1 point on a share nine times in ten, but another choice of orbitals often changes a share by 10 to 60% of itself, and typically moves a centre by 0.1 eV, or by 0.3 for an early metal's d and 0.7 for a metal's p."}, "notes": ["Our DFT code projects the states on free atoms' orbitals, made orthogonal by Löwdin's method, and our own script averages over energy, so counts and shares are approximate.", "A shell's centre is the mean energy of the middle 80% of its filled states, over all its element's atoms, and its marks are the means around their 10% and 90% points. Its count includes its share of the bonds, so a formally empty shell has one too.", "What a shell has below the lowest energy that is counted, as in the 2s bands of N, O and F, is left out, so its count can be short.", "In our tests against measurement (in arXiv:1505.05245 and arXiv:2007.11150), r²SCAN put the d states of Zn and Cd 1.6 to 3.2 eV too high.", "Energies are from the valence-band top, and states are counted down to −12 eV, or −17 for Zn 3d. A shell may have gaps between its marks, so its centre is a mean and needn't be a level. Weight in a distant band can pull a mark far out, and the centre too.", "The shares of the highest filled and the lowest empty state are means over any states that are degenerate with them. Those within 0.3 eV can differ, since a flatter band nearby can outweigh that state.", "The empty d shell of Ra is projected on for the shares, and not for the counts.", "The d shell of Ra is wide enough to take in part of the neighbours' states, so its weight in the filled states can be too high.", "The values leave out spin–orbit coupling.", "The remaining notes are on the crystal's structure and ground state.", "Nearly all the compounds of Ra from which the hull is built are copies of like elements' compounds, so a missing competing phase is likelier than usual.", "The gap of an oxide of Zn, Cd, In or tetravalent Sn in r²SCAN is often half the real one."], "caution": "Some of these results are doubtful; see the notes after them.", "values": {"filled_shells": {"Zn 3d": {"electrons_per_atom": 9.9, "centre_eV": -5.33, "lower_mark_eV": -6.2, "upper_mark_eV": -3.3}, "O 2p": {"electrons_per_atom": 5.4, "centre_eV": -2.76, "lower_mark_eV": -6.1, "upper_mark_eV": -0.9}}, "shares_within_0.3_eV_of_the_valence_band_top_percent": {"O 2p": 83, "Zn 3d": 16, "the rest": 1}, "shares_within_0.3_eV_of_the_conduction_band_bottom_percent": {"Ra 6d": 8, "O 2p": 5, "the rest": 86}, "shares_of_the_highest_filled_state_percent": {"O 2p": 84, "Zn 3d": 15, "the rest": 1}, "shares_of_the_lowest_empty_state_percent": {"Ra 6d": 8, "the rest": 92}}, "structure": {"cell": {"a": 3.989, "c": 10.444}, "sites": [["Ra", "2a", 0, 0, 0], ["Zn", "4e", 0, 0, 0.3101], ["O", "2b", 0, 0, 0.5], ["O", "4d", 0, 0.5, 0.25]], "relaxed_in": "r²SCAN", "starting_structure": "a guess, made by putting other elements into another crystal's structure, with its cell estimated from like compounds, by learned potentials and a fit to DFT's volumes"}, "ground_state": {"method": "r²SCAN", "program": "our DFT code", "energy_above_hull_meV_per_atom": 44, "magnetic_order": "none"}, "notes_on_the_results": {"notes": ["The rest of the states lies in shells that aren't named, such as most elements' outer s, or in no orbital, as between the atoms. At the conduction-band bottom it is so large that the named shells are a poor description. Most metals' empty p shells aren't projected on, so their neighbours' counts and shares take in part of that weight."]}, "run_times": {"this_property": ["Our DFT code, r²SCAN single point with density of states, 2 runs (6 atoms, 7×7×7 k-mesh, 15×15×15 k-mesh for the density of states): 20 s each on 4 vCPUs (Intel Xeon).", "Of these, the runs added for the analysis of the shells (methods run: r²SCAN) used 80 vCPU-seconds.", "Of these, the runs added for the analysis of the band edges (methods run: r²SCAN) used 80 vCPU-seconds.", "A calculation may also rest on runs that weren't added for it."]}}